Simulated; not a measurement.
{"formula": "YAlS3", "space_group": "Pnma", "property": "orbital make-up of the electronic states", "method": {"name": "r²SCAN, with Löwdin's projections of the states", "program": "our DFT code", "known_error": "In our tests on 61 crystals, our DFT code and VASP agreed within 0.05 eV on a centre and 1 point on a share nine times in ten, but another choice of orbitals often changes a share by 10 to 60% of itself, and typically moves a centre by 0.1 eV, or by 0.3 for an early metal's d and 0.7 for a metal's p."}, "notes": ["Our DFT code projects the states on free atoms' orbitals, made orthogonal by Löwdin's method, and our own script averages over energy, so counts and shares are approximate.", "A shell's centre is the mean energy of the middle 80% of its filled states, over all its element's atoms, and its marks are the means around their 10% and 90% points. Its count includes its share of the bonds, so a formally empty shell has one too.", "Energies are from the valence-band top, and states are counted down to −17 eV. A shell may have gaps between its marks, so its centre is a mean and needn't be a level. Weight in a distant band can pull a mark far out, and the centre too.", "The shares of the highest filled and the lowest empty state are means over any states that are degenerate with them. Those within 0.3 eV can differ, since a flatter band nearby can outweigh that state.", "The d shell of Y is wide enough to take in part of the neighbours' states, so its weight in the filled states can be too high.", "The remaining notes are on the crystal's structure and ground state.", "The gap in r²SCAN is typically 20 to 30% too narrow, by our tests."], "caution": "Some of these results are doubtful; see the notes after them.", "structure": {"cell": {"a": 6.794, "b": 9.048, "c": 6.255}, "sites": [["Y", "4c", 0.1012, 0.25, 0.4641], ["Al", "4a", 0, 0, 0], ["S", "4c", 0.4713, 0.25, 0.6239], ["S", "8d", 0.1841, 0.5578, 0.6836]], "relaxed_in": "r²SCAN", "starting_structure": "a calculated one from the Alexandria database"}, "values": {"filled_shells": {"Y 4d": {"electrons_per_atom": 1.7, "centre_eV": null, "lower_mark_eV": null, "upper_mark_eV": -1.0}, "Al 3p": {"electrons_per_atom": 1.7, "centre_eV": null, "lower_mark_eV": null, "upper_mark_eV": -2.2}, "S 3p": {"electrons_per_atom": 4.8, "centre_eV": -2.35, "lower_mark_eV": -4.9, "upper_mark_eV": -0.7}}, "shares_within_0.3_eV_of_the_valence_band_top_percent": {"S 3p": 94, "Y 4d": 2, "Al 3p": 1, "the rest": 2}, "shares_within_0.3_eV_of_the_conduction_band_bottom_percent": {"Y 4d": 38, "S 3p": 11, "Al 3p": 6, "the rest": 45}, "shares_of_the_highest_filled_state_percent": {"S 3p": 95, "Al 3p": 1, "Y 4d": 1, "the rest": 2}, "shares_of_the_lowest_empty_state_percent": {"Y 4d": 43, "S 3p": 8, "Al 3p": 4, "the rest": 44}}, "ground_state": {"method": "r²SCAN", "program": "our DFT code", "energy_above_hull_meV_per_atom": 46, "magnetic_order": "none"}, "notes_on_the_results": {"notes": ["Part of Y 4d lies far down, among the s bands, which pull its lower mark down to −12.1 eV, and can pull its centre too, which comes out at −3.65 eV, so neither is given as a value.", "Part of Al 3p lies far down, among the s bands, which pull its lower mark down to −12.7 eV, and can pull its centre too, which comes out at −7.05 eV, so neither is given as a value.", "The rest of the states lies in shells that aren't named, such as most elements' outer s, or in no orbital, as between the atoms. At the conduction-band bottom it is so large that the named shells are a poor description. Most metals' empty p shells aren't projected on, so their neighbours' counts and shares take in part of that weight.", "The remaining notes are on the crystal's structure and ground state.", "Another structure of this formula, one from Alexandria in space group Ama2, lies 8 meV per atom below the crystal."]}, "run_times": {"this_property": ["Our DFT code, r²SCAN single point with density of states (20 atoms, 48 k-points, 432-point k-mesh for the density of states): 23 s on 16 vCPUs (AMD EPYC)."]}}